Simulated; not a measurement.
{"formula": "SrCa2F7", "space_group": "Cm", "property": "magnetic ordering temperature, exchange couplings and magnons", "method": {"name": "r²SCAN fit to collinear orders' energies, with a classical Monte Carlo", "program": "The DFT code and UppASD 6.0.2", "known_error": "Our tests had too few crystals with such spins to give its error."}, "notes": ["These values belong to the calculated collinear order, which may well not be the real one, and another order would have others.", "The couplings are from the energies of collinear orders, with the relaxed crystal held. 20 runs were made, in cells of up to 40 atoms. The k-meshes have 18 to 36 points.", "The Curie–Weiss temperature is much rougher than an ordering temperature, and can have the wrong sign where couplings compete.", "A coupling's neighbours are the number of such pairs that an atom of its first site has, on average.", "With the same couplings, quantum spins S would have mean-field and Curie–Weiss temperatures (S + 1)/S times as large as these classical ones.", "An element's sites are numbered as they come in the structure.", "The remaining notes are on the crystal's structure and ground state.", "Where the moments lie on non-metals, the gap in r²SCAN can be far narrower than a hybrid functional's.", "r²SCAN can choose the wrong magnetic order, or give one to a crystal that really has none."], "caution": "Some of these results are doubtful; see the notes after them.", "structure": {"cell": {"a": 6.791, "b": 3.982, "c": 9.895, "beta": 93.66}, "sites": [["Sr", "2a", 0, 0, 0], ["Ca", "2a", 0.2844, 0, 0.3531], ["Ca", "2a", 0.639, 0, 0.6674], ["F", "2a", 0.2982, 0, 0.588], ["F", "2a", 0.3477, 0, 0.0906], ["F", "2a", 0.6182, 0, 0.4358], ["F", "2a", 0.6483, 0, 0.1765], ["F", "2a", 0.6585, 0, 0.9021], ["F", "2a", 0.9367, 0, 0.2814], ["F", "2a", 0.9794, 0, 0.7436]], "relaxed_in": "r²SCAN", "starting_structure": "a calculated one from the Alexandria database"}, "values": {"curie_temperature_K": 2.3, "mean_field_temperature_K": 5.3, "curie_weiss_temperature_K": 5.3, "model_keeps_the_order": true, "magnon_bandwidth_meV": 5.5, "mean_spins_with_what_they_induce_μB": {"F4": 1.0}, "chief_couplings": [{"pair": "F4–F4", "distance_Å": 3.94, "neighbours": 4, "J_meV": 0.34}, {"pair": "F4–F4", "distance_Å": 3.98, "neighbours": 2, "J_meV": 0.0}, {"pair": "F4–F4", "distance_Å": 6.79, "neighbours": 2, "J_meV": -0.01}, {"pair": "F4–F4", "distance_Å": 6.87, "neighbours": 4, "J_meV": 0.0}, {"pair": "F4–F4", "distance_Å": 7.87, "neighbours": 4, "J_meV": 0.0}]}, "ground_state": {"method": "r²SCAN", "program": "dft", "energy_above_hull_meV_per_atom": 63, "magnetic_order": "ferromagnetic", "kind_of_order_is_decided_in_this_method": false}, "notes_on_the_results": {"notes": ["No d or f shell in it has a moment of over 0.25 μB, so the model takes the atoms with the largest moments for its spins. Such moments needn't act as rigid spins, so its temperatures may be far off.", "They are fitted to E = −Σ J e·e over pairs of unit vectors, so a positive J favours parallel spins. There are 7 couplings, out to 9.9 Å, which take in those of longer bonds. Of the couplings, 2 are too small to tell from none, and taken as none. The fit misses the energies by 0.00 meV per spin, where those energies span 1.4 meV per spin.", "All of one atom's couplings add up to: F4 +1.38 meV.", "In the model this order is stable against every small turn, so no spiral, canting or other order lies lower.", "In one direction its order has next to no stiffness, since its layers or chains are hardly coupled or since couplings cancel, and a lone layer or chain of such spins never quite orders. So the Monte Carlo's figure is only an estimate: the temperature at which the order spreads across the finite sample that was simulated, or across one of its layers. Whether and where the real crystal orders would depend on its anisotropy and on quantum fluctuations, which are left out.", "The magnons are from linear spin-wave theory without anisotropy, and some spins twist almost freely, at least in one direction, so no stiffness is given for the long waves.", "The remaining notes are on the crystal's structure and ground state.", "The magnetic order is undecided, since the lowest states are too close to rank with confidence."]}, "run_times": {"this_property": ["r²SCAN single point, 16 runs (spin-polarised): from 10 s (20 atoms, 36 k-points) to 36 s (40 atoms, 24 k-points) on 16 vCPUs (AMD EPYC), summing to 4.6 min.", "r²SCAN single point, 4 runs (20 atoms, 36 k-points, spin-polarised): 19 to 23 s each on 4 vCPUs (AMD EPYC), summing to 82 s.", "UppASD, classical Heisenberg Monte Carlo temperature scan with the model's ground state and spin waves (1 spin and 8 couplings per cell, supercells of some thousands of spins): 18 s on 16 vCPUs (Intel Xeon).", "Together these used 84 vCPU-minutes."]}}